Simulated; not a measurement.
{"formula": "ScNbCr4", "space_group": "F-43m", "property": "magnetic ground state among collinear orders", "method": {"name": "r²SCAN", "program": "dft", "known_error": "On metals of V to Ni other than oxides and halides in our tests, it told rightly whether a magnet has a net moment or is an antiferromagnet in 82 of 96, made strong magnets' net moments 14% too large on average, and gave moments to 13 of 22 that have no magnetic order. Its competing phases and elements may have used any of our builds. Put on one zero, their energies agreed within 0.13 meV per atom in nine of ten, but about one magnetic run in fifty ended in another state."}, "notes": ["The moments are spins alone, and a site's is that within a sphere whose radius is about 0.4 of its atom's shortest bond.", "r²SCAN puts the magnetic metals Cr, Fe and Co too low in energy beside many of their compounds, so one that has been made can seem unstable, most of all where that element is among its competing phases.", "Plain r²SCAN's moments in the antiferromagnetic metals that we tested were about right where the measured ones are large, but 1 to 2 μB too high where those are about 2 μB or less. Plain r²SCAN also gives moments, small or large, to many metals that have no magnetic order."], "caution": "Some of these results are doubtful; see the notes after them.", "structure": {"cell": {"a": 7.103}, "sites": [["Sc", "4a", 0, 0, 0], ["Nb", "4c", 0.25, 0.25, 0.25], ["Cr", "16e", 0.625, 0.625, 0.625]], "relaxed_in": "r²SCAN", "starting_structure": "a calculated one from the Alexandria database"}, "values": {"magnetic_order": "antiferromagnetic", "kind_of_order_is_decided_in_this_method": false, "net_moment_μB_per_formula_unit": 0.0, "site_moments_μB": {"Cr": [1.82, -1.82]}, "list_of_orders": [{"order": "the ground state's order (spins opposed in 2/3 of the Cr–Cr pairs at 2.51 Å and 1/3 at 4.35 Å)", "energy_meV_per_magnetic_atom": -32}, {"order": "spins opposed in 2/3 of the Cr–Cr pairs at 2.51 Å and 2/3 at 4.35 Å (1.4 μB on Cr)", "energy_meV_per_magnetic_atom": -21}, {"order": "no moments", "energy_meV_per_magnetic_atom": 0}]}, "ground_state": {"method": "r²SCAN", "program": "dft", "energy_above_hull_meV_per_atom": 205}, "notes_on_the_results": {"notes": ["By their coarse meshes of k-points, the list's energies can be several meV off.", "The magnetic order is undecided, since the lowest states are too close to rank with confidence. The values are for one of them. Spins are opposed in 2/3 of the Cr–Cr pairs at 2.51 Å.", "This is the lowest state found from 20 collinear starts. The list's distances and energies, per Cr, are from rougher runs with fewer k-points, on one structure close to the final one. With the two compared states relaxed and with the full k-points, this state lies 2.2 meV per Cr below the state without moments.", "In its magnetic order, a distortion strains the crystal by up to 2.4% and shifts atoms by up to 0.02 Å, which is averaged out in the structure that is given."]}}